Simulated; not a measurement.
{"material": "amorphous SiO₂/largely crystalline HfO₂ with an oxide layer of 50% Ge and 50% Pm", "family": "dipole layers between amorphous silica and largely crystalline hafnia", "design": {"dopant": "Pm", "codopant": "Ge", "share": 50}, "added_cations_1e14_per_cm2": {"Ge": 3.63, "Pm": 3.63}, "method": "Learned potentials made this structure. NEP89 quenched the two films, and PET-MAD relaxed them, and then, with every mass set to 25 u, melted the middle of the stack at 5000 K, held it at 3200 K for 4.5 ps, cooled it to 1400 K in 9 ps and then to 100 K, and relaxed it. r²SCAN in our DFT code at 500 eV (PAW, Γ point, dipole correction) then relaxed it for up to 12 steps, towards 0.12 eV/Å. Atoms tagged 0 stayed where the potentials put them, and those tagged 2 moved as one body. The undoped stacks' and crystalline oxides' values were calculated beforehand in our DFT code, with the same PAW files. A threshold shift is the vacuum step of a blank, which is the same stack with a layer of HfO₂, less this stack's. The learned potential is poor for open 4f shells, so it melted La in place of Pm, and only the DFT relaxation tells the two apart. There Pm is trivalent, with its 4f electrons held in the core, so their levels are left out of the gap.", "check_against_measurements": "This method missed its check: for six elements, differences between mean shifts were 0.32 V off, where 0.25 was allowed and predicting no change gives 0.44. That supports a large change's direction, and not its size. The other quantities are unchecked. No measured shift was compared for Ge. No measured shift was compared for Pm.", "limits": "There is no silicon channel, gate metal or fixed charge, and the layer was put at the interface by hand. The potentials have no explicit long-range electrostatics. PET-MAD's energies favour large dipoles more than r²SCAN's do, so it probably exaggerates differences between layers. The slab's free faces can set its gap. The melt's height is fixed by an assumed volume for each oxide, which the added thickness mostly repeats.", "note": "This is one small glass. Its step scatters from glass to glass by 0.6 to 1.2 V, depending on the layer, so only the mean of many is a prediction. A state's shares are as our DFT code divides it among the atoms, and another division would give other shares.", "caution": "Some of these results are doubtful; see the notes after them.", "zero_of_the_shifts": "The blank only adds HfO₂ to HfO₂, which should shift nothing, yet its vacuum step lies 0.26 ± 0.05 V from that of the stack with no layer, for an unknown cause. So the zero of these shifts is unsure by about that much, and those from the blank were mostly more negative than the measured ones. This layer's mean shift is negative from the blank and positive from the stack with no layer, so the calculation doesn't show which way it moves a threshold.", "threshold_shift_of_all_cells_V": {"mean": -0.233, "standard_error": 0.072, "cells": 126, "mean_from_the_stack_with_no_layer": 0.036}, "r2SCAN": {"vacuum_step_hafnia_less_silica_eV": -1.359, "slab_gap_eV": 4.055, "highest_filled_state_shares": {"Si": 0.0, "O": 0.95, "Hf": 0.05, "Ge": 0.0, "Pm": 0.0}, "lowest_empty_state_shares": {"Si": 0.01, "O": 0.53, "Hf": 0.24, "Ge": 0.21, "Pm": 0.02}, "threshold_shift_V": -0.473, "largest_force_left_eV_per_angstrom": 0.095, "dopants": {"Ge": {"effective_coordination_number": 4.54, "oxygen_bond_angstrom": 1.811, "share_of_its_oxygens_on_Si": 0.12, "share_of_its_oxygens_on_Hf": 0.76}, "Pm": {"effective_coordination_number": 4.86, "oxygen_bond_angstrom": 2.355, "share_of_its_oxygens_on_Si": 0.4, "share_of_its_oxygens_on_Hf": 0.7}}, "Si_O_Si_bridges": 41, "oxygens_on_one_Si": 14, "O_O_bonds": 0}, "structure_from_the_learned_potentials": {"cell_angstrom": [10.5, 10.5, 30.0], "elements": "Si O O O O Si O Si O O O O O O O O Si O O O O Si Si O Si Si Si Si O O O O O O O O O Si O O O Si Si O O O Si O Si Si Si Si O O Si O O O O O O O Si Si O O Si Si O Si O O Hf O O O Hf O O Hf O Hf Hf Hf O O O Hf Hf Hf O O O O O O O O O O O Hf O Hf Hf O O O Hf Hf O Hf O Hf O O O O O Hf Hf O O O O O Hf O O O O Hf Hf O Hf O O O O O O O Hf Hf O Ge O Ge O Pm O Pm O O Pm O O O O O Ge O O O Pm Ge", "tags": "1111100110011010000000000111011101111111110010011001101101101011000000012121111111212112121212121221222211211111112122222122211122122111222212221111111111111111111111", "positions_angstrom": [[1.814, 9.143, 11.372], [4.119, 5.6, 10.922], [0.37, 8.738, 12.02], [2.642, 7.814, 10.978], [4.309, 0.455, 10.581], [8.188, 0.898, 7.105], [1.486, 5.811, 5.456], [4.889, 1.722, 11.434], [9.872, 6.485, 11.193], [5.612, 6.841, 7.452], [10.018, 4.666, 8.715], [5.046, 3.156, 10.647], [3.733, 4.096, 16.363], [2.063, 1.444, 8.076], [8.802, 8.987, 10.591], [3.98, 1.221, 6.127], [5.26, 0.381, 6.698], [0.76, 6.857, 7.771], [5.217, 0.581, 8.298], [10.128, 4.132, 6.209], [8.543, 2.496, 7.431], [6.962, 6.324, 8.251], [1.515, 7.2, 6.365], [6.756, 0.891, 6.293], [4.861, 9.972, 9.406], [0.158, 5.317, 12.022], [10.232, 2.343, 11.247], [7.728, 1.799, 12.792], [9.312, 0.175, 6.13], [3.84, 1.728, 12.704], [6.456, 4.989, 12.011], [7.552, 3.024, 13.927], [3.102, 7.544, 6.579], [1.734, 5.678, 12.398], [6.316, 1.398, 12.118], [2.734, 1.797, 14.958], [6.248, 9.369, 10.021], [6.694, 2.918, 15.327], [1.631, 10.19, 10.15], [0.001, 1.694, 9.768], [6.33, 5.396, 9.465], [2.67, 6.214, 11.124], [1.259, 4.335, 6.169], [4.125, 8.691, 8.713], [1.707, 5.657, 9.955], [7.865, 5.227, 7.385], [2.407, 1.551, 6.445], [0.59, 1.605, 12.393], [4.428, 7.724, 14.792], [0.943, 5.465, 8.592], [9.067, 4.085, 7.464], [7.724, 9.155, 9.408], [3.46, 8.93, 15.3], [0.387, 9.993, 7.995], [9.466, 8.004, 11.688], [6.149, 8.455, 19.435], [1.448, 0.438, 5.75], [8.652, 2.299, 11.565], [3.912, 3.996, 13.726], [7.754, 7.709, 8.684], [0.122, 3.906, 11.287], [8.077, 10.421, 8.45], [5.505, 4.759, 10.74], [3.994, 2.464, 14.176], [0.643, 8.482, 5.812], [5.111, 9.277, 6.373], [0.287, 9.986, 6.372], [4.492, 8.036, 7.257], [2.027, 2.975, 5.712], [0.948, 0.635, 8.996], [1.867, 4.512, 7.672], [1.204, 4.304, 15.459], [8.487, 9.817, 23.006], [1.068, 6.878, 17.612], [4.606, 9.81, 24.492], [8.766, 9.675, 20.925], [2.244, 10.138, 19.296], [1.128, 1.343, 19.516], [8.37, 0.594, 13.587], [2.987, 5.284, 14.875], [6.378, 4.49, 15.64], [2.128, 6.239, 19.264], [0.652, 1.055, 24.103], [4.89, 1.327, 20.377], [7.372, 1.068, 22.723], [8.613, 6.384, 20.932], [7.242, 10.11, 16.657], [5.904, 1.063, 24.116], [4.602, 7.931, 20.517], [3.244, 6.301, 23.012], [3.755, 4.937, 18.75], [1.797, 9.803, 24.53], [6.105, 2.832, 20.619], [4.606, 6.304, 24.494], [3.34, 6.284, 20.931], [1.799, 6.3, 24.53], [4.107, 6.64, 16.106], [7.052, 6.316, 24.544], [1.802, 2.802, 24.53], [9.216, 2.868, 20.718], [4.656, 4.56, 22.528], [0.654, 8.054, 24.107], [4.652, 1.058, 22.531], [0.654, 4.553, 24.106], [1.414, 8.638, 16.008], [0.609, 9.991, 14.777], [4.609, 2.812, 24.485], [9.012, 7.968, 18.898], [1.718, 0.654, 13.654], [9.885, 4.761, 20.29], [9.034, 0.98, 18.5], [9.852, 0.926, 20.289], [9.06, 5.503, 18.544], [4.995, 4.455, 20.442], [9.899, 1.067, 22.519], [5.881, 6.307, 20.747], [9.904, 8.062, 22.523], [4.657, 8.053, 22.534], [9.857, 9.817, 24.477], [5.903, 4.563, 24.118], [8.49, 6.316, 23.012], [6.166, 0.681, 18.847], [7.374, 8.065, 22.726], [7.052, 2.814, 24.538], [7.049, 9.814, 24.535], [0.518, 6.696, 20.422], [7.252, 6.637, 19.271], [3.27, 8.051, 18.963], [2.126, 1.053, 22.715], [9.858, 6.311, 24.485], [9.838, 5.239, 13.46], [8.488, 2.817, 23.007], [3.242, 9.804, 23.013], [6.348, 4.778, 18.821], [5.263, 5.235, 17.194], [9.92, 8.394, 16.476], [9.901, 4.565, 22.522], [2.13, 8.052, 22.722], [7.374, 4.57, 22.728], [2.126, 4.552, 22.717], [1.932, 9.883, 17.409], [9.86, 2.813, 24.479], [5.905, 8.06, 24.121], [3.242, 2.805, 23.008], [5.359, 2.063, 14.969], [9.762, 6.935, 17.554], [6.002, 8.094, 14.827], [0.104, 5.572, 15.038], [7.412, 2.327, 16.636], [5.318, 9.1, 17.337], [4.001, 6.712, 13.636], [8.491, 9.33, 14.848], [1.106, 4.431, 19.298], [2.608, 9.818, 12.586], [2.375, 2.886, 17.954], [9.212, 6.006, 15.985], [1.363, 6.826, 14.88], [3.734, 9.876, 20.841], [6.406, 6.933, 17.402], [3.648, 1.082, 18.737], [9.86, 8.16, 20.571], [3.559, 2.865, 20.794], [0.618, 9.426, 20.266], [8.521, 7.813, 12.983], [7.218, 5.905, 13.775], [7.493, 0.961, 17.76]]}, "structure_after_r2SCAN": {"cell_angstrom": [10.5, 10.5, 30.0], "elements": "Si O O O O Si O Si O O O O O O O O Si O O O O Si Si O Si Si Si Si O O O O O O O O O Si O O O Si Si O O O Si O Si Si Si Si O O Si O O O O O O O Si Si O O Si Si O Si O O Hf O O O Hf O O Hf O Hf Hf Hf O O O Hf Hf Hf O O O O O O O O O O O Hf O Hf Hf O O O Hf Hf O Hf O Hf O O O O O Hf Hf O O O O O Hf O O O O Hf Hf O Hf O O O O O O O Hf Hf O Ge O Ge O Pm O Pm O O Pm O O O O O Ge O O O Pm Ge", "tags": "1111100110011010000000000111011101111111110010011001101101101011000000012121111111212112121212121221222211211111112122222122211122122111222212221111111111111111111111", "positions_angstrom": [[1.862, 9.194, 11.372], [4.112, 5.636, 10.91], [0.415, 8.801, 12.002], [2.665, 7.86, 10.948], [4.38, 0.51, 10.59], [8.188, 0.898, 7.105], [1.486, 5.811, 5.456], [4.943, 1.787, 11.443], [9.825, 6.538, 11.287], [5.612, 6.841, 7.452], [10.018, 4.666, 8.715], [5.133, 3.23, 10.683], [3.88, 4.43, 16.409], [2.063, 1.444, 8.076], [8.786, 9.006, 10.614], [3.98, 1.221, 6.127], [5.26, 0.381, 6.698], [0.76, 6.857, 7.771], [5.217, 0.581, 8.298], [10.128, 4.132, 6.209], [8.543, 2.496, 7.431], [6.962, 6.324, 8.251], [1.515, 7.2, 6.365], [6.756, 0.891, 6.293], [4.861, 9.972, 9.406], [0.166, 5.386, 12.083], [10.235, 2.41, 11.224], [7.751, 1.929, 12.835], [9.312, 0.175, 6.13], [3.856, 1.879, 12.686], [6.453, 5.181, 12.047], [7.58, 3.234, 13.89], [3.102, 7.544, 6.579], [1.737, 5.779, 12.407], [6.34, 1.469, 12.186], [2.727, 2.01, 14.914], [6.245, 9.358, 10.014], [6.686, 3.237, 15.274], [1.674, 10.223, 10.133], [0.006, 1.726, 9.752], [6.349, 5.424, 9.48], [2.669, 6.263, 11.111], [1.259, 4.335, 6.169], [4.125, 8.691, 8.713], [1.691, 5.69, 9.958], [7.865, 5.227, 7.385], [2.407, 1.551, 6.445], [0.636, 1.676, 12.326], [4.519, 7.998, 14.736], [0.943, 5.465, 8.592], [9.067, 4.085, 7.464], [7.725, 9.154, 9.41], [3.568, 9.211, 15.294], [0.387, 9.993, 7.995], [9.496, 8.091, 11.738], [6.226, 8.963, 19.352], [1.448, 0.438, 5.75], [8.661, 2.353, 11.565], [3.8, 4.214, 13.7], [7.754, 7.709, 8.684], [0.099, 3.986, 11.326], [8.077, 10.421, 8.45], [5.533, 4.846, 10.781], [3.966, 2.688, 14.138], [0.643, 8.482, 5.812], [5.111, 9.277, 6.373], [0.287, 9.986, 6.372], [4.492, 8.036, 7.257], [2.027, 2.975, 5.712], [0.948, 0.635, 8.996], [1.867, 4.512, 7.672], [1.306, 4.632, 15.712], [8.57, 10.435, 22.996], [1.126, 7.366, 17.6], [4.69, 10.428, 24.482], [8.822, 10.257, 20.91], [2.262, 10.752, 19.176], [1.069, 1.925, 19.309], [8.398, 0.777, 13.696], [3.074, 5.56, 14.919], [6.444, 4.846, 15.532], [2.228, 6.834, 19.265], [0.736, 1.674, 24.093], [4.872, 1.891, 20.331], [7.455, 1.686, 22.712], [8.697, 6.98, 20.926], [7.199, 10.45, 16.645], [5.987, 1.681, 24.106], [4.694, 8.537, 20.493], [3.328, 6.919, 23.002], [3.842, 5.496, 18.728], [1.881, 10.421, 24.52], [6.128, 3.362, 20.577], [4.69, 6.923, 24.483], [3.421, 6.911, 20.919], [1.882, 6.919, 24.52], [4.239, 6.968, 16.094], [7.135, 6.935, 24.534], [1.885, 3.42, 24.519], [9.29, 3.468, 20.718], [4.74, 5.179, 22.518], [0.738, 8.672, 24.097], [4.736, 1.676, 22.521], [0.737, 5.172, 24.096], [1.47, 8.962, 15.968], [0.68, 10.204, 14.677], [4.693, 3.431, 24.475], [9.105, 8.498, 18.872], [1.831, 0.809, 13.569], [9.982, 5.346, 20.316], [8.889, 1.461, 18.56], [9.868, 1.515, 20.244], [9.137, 6.011, 18.566], [5.064, 5.019, 20.441], [9.983, 1.686, 22.509], [5.952, 6.885, 20.744], [9.987, 8.68, 22.513], [4.74, 8.671, 22.524], [9.94, 10.435, 24.467], [5.987, 5.181, 24.108], [8.573, 6.935, 23.001], [6.033, 1.11, 18.785], [7.458, 8.683, 22.716], [7.136, 3.432, 24.528], [7.133, 10.432, 24.525], [0.615, 7.316, 20.402], [7.322, 7.177, 19.276], [3.419, 8.606, 18.886], [2.209, 1.671, 22.705], [9.941, 6.929, 24.474], [9.916, 5.33, 13.571], [8.571, 3.436, 22.997], [3.326, 10.422, 23.003], [6.452, 5.292, 18.852], [5.405, 5.616, 17.184], [9.921, 8.768, 16.386], [9.985, 5.183, 22.512], [2.214, 8.67, 22.712], [7.458, 5.188, 22.717], [2.21, 5.171, 22.706], [1.948, 10.261, 17.345], [9.943, 3.431, 24.469], [5.989, 8.679, 24.11], [3.326, 3.423, 22.998], [5.355, 2.383, 14.922], [9.811, 7.39, 17.542], [6.108, 8.336, 14.741], [0.181, 5.828, 15.127], [7.345, 2.708, 16.634], [5.328, 9.343, 17.254], [4.008, 6.963, 13.638], [8.352, 9.494, 14.88], [1.214, 5.027, 19.364], [2.682, 9.888, 12.553], [2.382, 3.546, 18.025], [9.278, 6.335, 16.007], [1.424, 7.079, 14.886], [3.767, 10.47, 20.79], [6.515, 7.362, 17.359], [3.582, 1.751, 18.722], [9.939, 8.765, 20.541], [3.589, 3.484, 20.787], [0.684, 10.054, 20.245], [8.596, 7.97, 13.08], [7.413, 6.043, 13.73], [7.396, 1.322, 17.735]]}, "notes_on_the_results": {"known_limit": "Where our DFT code holds a lanthanide's 4f shell in the core, it uses pslibrary's PAW files with an added f projector. That projector was set by agreement with VASP, so a repeat in VASP isn't wholly independent. "}, "run_times": ["melt and quench of 2 cells with the learned potential PET-MAD, 64 runs (166 atoms): 2,229 to 7,440 s each on 4 vCPUs (AMD EPYC, Intel Xeon).", "r²SCAN relaxation in our DFT code, 127 runs (166 atoms): 146 to 2,264 s each on 16 vCPUs (AMD EPYC, Intel Xeon).", "HSE06 single point in our DFT code, 4 runs (166 atoms): 524 to 1,050 s each on 16 vCPUs (AMD EPYC, Intel Xeon)."]}